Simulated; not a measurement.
{"formula": "RuB", "space_group": "P-6m2", "property": "pair of antisites", "of": {"defect": "B and Ru on each other's sites", "charge": 0}, "method": {"name": "r²SCAN supercell, relaxed in a fixed cell", "program": "dft", "known_error": "It wasn't checked against measurement; in seven tests a larger cell changed it by up to 0.34 eV, and may change it by more where the two atoms aren't neighbours or leave their sites."}, "notes": ["Two nearby atoms of unlike elements, from among B and Ru, were exchanged in a supercell of 64 atoms that repeats every 9.5 Å, and all atoms were relaxed in the fixed cell."], "values": {"energy_to_exchange_two_nearby_atoms_eV": 10.39}, "structure": {"cell": {"a": 2.857, "c": 2.845}, "sites": [["Ru", "1a", 0, 0, 0], ["B", "1d", "1/3", "2/3", 0.5]], "relaxed_in": "r²SCAN", "starting_structure": "a calculated one from the Materials Cloud three-dimensional crystals database, as copied in the data set Massive Atomic Diversity"}, "ground_state": {"method": "r²SCAN", "program": "dft", "energy_above_hull_meV_per_atom": 0, "magnetic_order": "none"}, "notes_on_the_results": {"notes": ["The cheapest pair that stays exchanged is B–Ru (3.59 Å), whose exchange takes 10.39 eV.", "The mean distance to the atoms that were nearest to each site goes from 2.18 to 2.54 Å with Ru on B's site and from 2.18 to 2.16 Å with B on Ru's site. The distances that shorten by 0.4 Å or more, to under 3.6 Å, are 2 Ru–Ru from 2.85 to 2.43 Å, 4 B–Ru from 2.85 to 2.30 Å, 1 B–Ru from 3.59 to 2.32 Å, 1 Ru–Ru from 3.59 to 2.98 Å, 2 B–B from 2.18 to 1.75 Å, 2 B–Ru from 2.85 to 2.39 Å and 21 more, which may include new bonds. Besides, 2 Ru and 3 B move by 0.7 to 1.6 Å.", "A learned potential (PET-OMat) gave DFT its first guess. It also pushed the atoms around this pair to look for other minima, and the lowest that it reached in that way led DFT to the form that counts. Also relaxed: B–Ru (3.59 Å) from its first guess, 0.33 eV higher. B–Ru (2.18 Å) doesn't count, since on relaxing one of the two atoms goes back to its own site."]}, "run_times": {"this_property": ["The learned potential PET-OMat, relaxations of a supercell with an antisite pair, 2 runs (64 atoms, 1 defect position): 27 to 56 s each on 16 vCPUs.", "r²SCAN relaxation in a fixed cell, 4 runs (64 atoms, 3×3×3 k-mesh): from 7.3 min (4 steps) to 26 min (16 steps) on 16 vCPUs (AMD EPYC), summing to 61 min.", "r²SCAN single point, 7 runs (64 atoms): from 3.6 min (3×3×3 k-mesh, spin-polarised) to 11 min (6×6×6 k-mesh) on 16 vCPUs, summing to 46 min.", "r²SCAN single point, 2 runs (2 atoms): 2 s (864 k-points) and 9 s (6,912 k-points) on 4 vCPUs (AMD EPYC).", "Together these used 29 vCPU-hours.", "Its runs, timed or not, include those on the perfect crystal."]}}